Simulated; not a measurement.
{"formula": "NH4B6PO10(OH)4·H2O", "space_group": "P-1", "property": "spin–orbit splittings at the band edges", "method": {"name": "r²SCAN with spin–orbit coupling", "program": "dft", "known_error": "In our tests on 11 semiconductors with no atom heavier than tellurium, r²SCAN's split-off energies were typically 5% under the measured ones (in Carrier and Wei, arXiv:cond-mat/0403409), while its gaps are usually too narrow, and its spin splittings have had only one test against measurement (Sakano et al., arXiv:1205.3005)."}, "notes": ["The bands, and so the gap, were made self-consistent with spin–orbit coupling, with no atom moved.", "The crystal has an inversion, which with time reversal keeps every level twofold, so no band's spins are split.", "The remaining notes are on the crystal's structure and ground state.", "The gap in r²SCAN+rVV10 is typically 20 to 30% too narrow, by our tests."], "values": {"r²SCAN_gap_without_the_coupling_eV": 6.61, "r²SCAN_gap_with_the_coupling_eV": 6.61, "valence_top_at": "Γ", "conduction_bottom_at": "Γ", "valence_spin_splitting_meV": 0, "valence_spin_splitting_coefficient_α_eV_Å": 0, "conduction_spin_splitting_meV": 0, "conduction_spin_splitting_coefficient_α_eV_Å": 0}, "structure": {"cell": {"a": 7.876, "b": 9.092, "c": 9.866, "alpha": 69.51, "beta": 71.36, "gamma": 68.33}, "sites": [["N", "2i", 0.1387, 0.1287, 0.3523], ["H", "2i", 0.0269, 0.105, 0.3379], ["H", "2i", 0.0898, 0.1873, 0.4351], ["H", "2i", 0.1405, 1.0163, 0.7222], ["H", "2i", 0.1442, 0.5819, 0.4884], ["H", "2i", 0.1341, 0.5858, 0.8551], ["H", "2i", 0.1966, 0.2009, 0.2557], ["H", "2i", 0.2391, 0.0209, 0.3831], ["H", "2i", 0.2865, 0.8732, 0.6588], ["H", "2i", 0.333, 0.3331, 0.0013], ["H", "2i", 0.3947, 0.36, 0.3448], ["B", "2i", 0.0483, 0.7816, 0.0385], ["B", "2i", 0.0883, 0.6615, 0.2924], ["B", "2i", 0.2222, 0.4963, 0.1186], ["B", "2i", 0.2732, 0.4326, 0.7293], ["B", "2i", 0.4446, 0.2831, 0.5445], ["B", "2i", 0.4999, 0.1599, 0.7969], ["P", "2i", 0.2632, 0.9767, 0.0082], ["O", "2i", -0.0122, 0.7804, 0.1944], ["O", "2i", 0.0606, 0.6745, 0.4312], ["O", "2i", 0.1092, 0.1335, 0.0373], ["O", "2i", 0.1309, 0.6184, 0.0166], ["O", "2i", 0.143, 0.5704, 0.759], ["O", "2i", 0.1683, 0.9578, 0.6488], ["O", "2i", 0.1911, 0.8724, 0.9602], ["O", "2i", 0.2165, 0.5221, 0.2511], ["O", "2i", 0.3053, 0.417, 0.5873], ["O", "2i", 0.3217, 0.3449, 0.0996], ["O", "2i", 0.3252, 0.878, 0.155], ["O", "2i", 0.3714, 0.3125, 0.8287], ["O", "2i", 0.4241, 0.0177, 0.8813], ["O", "2i", 0.4798, 0.2722, 0.4037], ["O", "2i", 0.4533, 0.8332, 0.3584]], "relaxed_in": "r²SCAN+rVV10", "starting_structure": "a measured one from the Crystallography Open Database"}, "ground_state": {"method": "r²SCAN+rVV10", "program": "dft", "energy_above_hull_meV_per_atom": 1, "magnetic_order": "none"}, "notes_on_the_results": {"notes": ["Without the coupling, neither edge is a threefold level that lies clear of the other bands, so no split-off energy is given.", "The remaining notes are on the crystal's structure and ground state.", "Its volume ends 6% smaller than in the measured structure from which it began. The calculation leaves out thermal and zero-point expansion."]}, "run_times": {"this_property": ["r²SCAN single point, 2 runs (66 atoms): 12 s (3×3×3 k-mesh) and 42 s (80 k-points) on 16 vCPUs (AMD EPYC).", "r²SCAN single point with band energies, 2 runs (66 atoms, 3×3×3 k-mesh): 11 s (bands at 7 k-points) and 40 s (bands at 93 k-points) on 16 vCPUs (AMD EPYC).", "r²SCAN+SOC single point with band energies (66 atoms, 3×3×3 k-mesh, with a search for the band edges over many further k-points): 56 s on 16 vCPUs (Intel Xeon).", "Together these used 43 vCPU-minutes."]}}